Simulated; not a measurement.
{"formula": "HoHO", "space_group": "F-43m", "property": "large polarons", "method": {"name": "r²SCAN, by Fröhlich's model and Feynman's solution of it, from the band masses, the Born charges and the vibrations at Γ", "program": "our DFT code", "known_error": "In our tests on six simple semiconductors and halides, the electrons' coupling lay within 20% of the value that follows from measurements in five (listed by Devreese, arXiv:cond-mat/0004497) and was half of it in CuCl (whose measured phonon we took from memory), and holes, edges of d or f bands and compounds of Pb, Bi or Po weren't tested; none of those tests used our PAW files with 4f in the core."}, "notes": ["With 4f held in the core, the band edges are those of the other electrons, and the real crystal may have a 4f level between them.", "Masses are in electron masses, at the polar phonons' energy from each band edge, and α is the Fröhlich coupling. The model leaves out short-range forces, which can trap a carrier whatever its α.", "Here k is in the reciprocal vectors of the cell that is given.", "The remaining notes are on the crystal's structure and ground state.", "Ho is calculated as trivalent, with its 4f electrons held in the core, so their moment and levels are left out. Its PAW file is pslibrary's, regenerated with an added f projector that was set by agreement with VASP.", "The gap in r²SCAN is usually too narrow, but the 4f levels that are left out, above all Pr's and Tb's, can really lie inside a wide gap, and make the real one narrower still."], "structure": {"cell": {"a": 5.232}, "sites": [["Ho", "4a", 0, 0, 0], ["O", "4c", 0.25, 0.25, 0.25], ["H", "4d", 0.75, 0.75, 0.75]], "relaxed_in": "r²SCAN", "starting_structure": "a calculated one from the Open Quantum Materials Database"}, "values": {"electron_frohlich_coupling": 1.62, "electron_polaron_binding_meV": 144, "electron_polaron_mass_m_e": 0.85, "hole_frohlich_coupling": 2.58, "hole_polaron_binding_meV": 232, "hole_polaron_mass_m_e": 2.8, "mean_longitudinal_polar_phonon_meV": 87}, "ground_state": {"method": "r²SCAN", "program": "our DFT code", "energy_above_hull_meV_per_atom": 0, "magnetic_order_without_4f_moments": "none"}, "notes_on_the_results": {"notes": ["ε∞ is 4.43 and ε₀ is 14.7, and 1/ε∞ − 1/ε₀, as a mean over directions, is 0.158. The longitudinal polar modes that screen most lie between 69 and 153 meV.", "Electrons, at a point near k = (0.52, 0, 0): the conductivity mass is 0.61, and α uses ⟨√m⟩² = 0.65. Summed over the polar modes, α is 1.62, and with a mean phonon of 87 meV the length √(ħ/2mω) is 8.2 Å. The polaron is bound by 144 meV, and its mass is 0.85.", "Holes, at a point near k = (0.37, 0.37, 0.37): the conductivity mass is 1.6, and α uses ⟨√m⟩² = 1.7. Summed over the polar modes, α is 2.58, and with a mean phonon of 87 meV the length √(ħ/2mω) is 5.1 Å. That is only a few atomic spacings, so the model's values are rough, and the carrier may well trap itself and hop. The polaron is bound by 232 meV, and its mass is 2.8."]}, "run_times": {"this_property": ["Our DFT code, r²SCAN DFPT Γ-point phonons, permittivity and Born charges with their ground state (3 atoms, 6×6×6 k-mesh, 6×6×6 k-mesh for the field's response in a reduced basis, 10×10×10 k-mesh for the sum of the electric susceptibility): 23 s on 4 vCPUs (AMD EPYC).", "Our DFT code, r²SCAN single point with band energies, 4 runs (3 atoms, 6×6×6 k-mesh): from 5 s (bands at 50 k-points) to 5 s (bands at 1 k-point) on 4 vCPUs (AMD EPYC), summing to 20 s.", "Together these used 2.9 vCPU-minutes."]}}